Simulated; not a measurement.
{"material": "amorphous SiO₂/largely crystalline HfO₂ with an oxide layer of 75% Rb and 25% Nb", "family": "dipole layers between amorphous silica and largely crystalline hafnia", "design": {"dopant": "Nb", "codopant": "Rb", "share": 75}, "added_cations_1e14_per_cm2": {"Nb": 1.81, "Rb": 5.44}, "method": "Learned potentials made this structure. NEP89 quenched the two films, and PET-MAD relaxed them, and then, with every mass set to 25 u, melted the middle of the stack at 5000 K, held it at 3200 K for 4.5 ps, cooled it to 1400 K in 9 ps and then to 100 K, and relaxed it. r²SCAN at 500 eV (PAW, Γ point, dipole correction) then relaxed it for up to 12 steps, towards 0.12 eV/Å. Atoms tagged 0 stayed where the potentials put them, and those tagged 2 moved as one body. The undoped stacks' and crystalline oxides' values were calculated beforehand in the DFT code, with the same PAW files. A threshold shift is the vacuum step of a blank, which is the same stack with a layer of HfO₂, less this stack's.", "check_against_measurements": "This method missed its check: for six elements, differences between mean shifts were 0.32 V off, where 0.25 was allowed and predicting no change gives 0.44. That supports a large change's direction, and not its size. The other quantities are unchecked. No measured shift was compared for Nb. No measured shift was compared for Rb.", "limits": "There is no silicon channel, gate metal or fixed charge, and the layer was put at the interface by hand. The potentials have no explicit long-range electrostatics. PET-MAD's energies favour large dipoles more than r²SCAN's do, so it probably exaggerates differences between layers. The slab's free faces can set its gap. The melt's height is fixed by an assumed volume for each oxide, which the added thickness mostly repeats.", "note": "This is one small glass. Its step scatters from glass to glass by 0.6 to 1.2 V, depending on the layer, so only the mean of many is a prediction. A state's shares are as the DFT code divides it among the atoms, and another division would give other shares.", "zero_of_the_shifts": "The blank only adds HfO₂ to HfO₂, which should shift nothing, yet its vacuum step lies 0.26 ± 0.05 V from that of the stack with no layer, for an unknown cause. So the zero of these shifts is unsure by about that much, and those from the blank were mostly more negative than the measured ones.", "threshold_shift_of_all_cells_V": {"mean": -1.664, "standard_error": 0.115, "cells": 126, "mean_from_the_stack_with_no_layer": -1.396}, "r2SCAN": {"vacuum_step_hafnia_less_silica_eV": -0.829, "slab_gap_eV": 2.106, "highest_filled_state_shares": {"O": 0.93, "Si": 0.07, "Hf": 0.0, "Rb": 0.0, "Nb": 0.0}, "lowest_empty_state_shares": {"O": 0.34, "Si": 0.0, "Hf": 0.05, "Rb": 0.01, "Nb": 0.6}, "threshold_shift_V": -1.098, "largest_force_left_eV_per_angstrom": 0.355, "dopants": {"Nb": {"effective_coordination_number": 4.8, "oxygen_bond_angstrom": 1.959, "share_of_its_oxygens_on_Si": 0.18, "share_of_its_oxygens_on_Hf": 0.73}, "Rb": {"effective_coordination_number": 5.58, "oxygen_bond_angstrom": 2.894, "share_of_its_oxygens_on_Si": 0.67, "share_of_its_oxygens_on_Hf": 0.33}}, "Si_O_Si_bridges": 45, "oxygens_on_one_Si": 6, "O_O_bonds": 0}, "structure_from_the_learned_potentials": {"cell_angstrom": [10.5, 10.5, 29.0], "elements": "O O O O Si O O Si Si Si O O Si O O O O Si Si O O O O O Si Si O Si O O O O O Si Si Si O Si Si Si Si O O O O O O Si O O O O O O O O O O Si Si Si O O Si O O Si O O O Si O O O O O Hf O O Hf O O O O Hf O O O O O O O Hf O Hf O Hf O O Hf O O Hf Hf Hf Hf O Hf Hf O O Hf O O Hf O O O O O O Hf Hf O Hf O O O O O Hf Hf Hf O O Hf O Hf O O Hf O O O O O O Rb Nb Rb Nb O O Rb O Rb Rb O Rb O", "tags": "1011010000011000100100010110010101111111100011011001010111101110100100012111122221221221111122111222111211122112121221212111211212122222122112221111111111111111", "positions_angstrom": [[1.91, 8.084, 9.677], [8.428, 9.501, 7.244], [1.217, 2.696, 9.44], [9.34, 5.462, 11.427], [6.46, 1.243, 5.767], [8.455, 8.451, 11.643], [7.334, 5.438, 5.484], [0.918, 10.482, 6.282], [5.293, 10.36, 8.012], [8.407, 6.592, 5.943], [3.147, 2.494, 5.85], [1.127, 6.892, 11.965], [6.991, 8.028, 11.103], [2.041, 4.934, 5.821], [6.105, 4.55, 7.734], [6.341, 0.931, 7.36], [5.107, 10.42, 9.63], [0.314, 2.493, 8.094], [7.405, 8.448, 7.939], [0.199, 9.386, 11.216], [0.814, 1.424, 7.004], [8.409, 8.034, 5.112], [5.873, 8.886, 7.551], [4.787, 5.283, 9.908], [0.693, 5.272, 6.688], [5.302, 0.017, 11.24], [6.274, 1.269, 11.59], [3.574, 0.929, 5.896], [9.287, 2.164, 8.487], [5.142, 2.755, 9.611], [3.861, 0.274, 7.371], [4.104, 0.434, 12.236], [2.281, 0.068, 5.384], [9.326, 9.117, 10.406], [1.419, 8.302, 11.231], [0.135, 5.552, 12.258], [10.384, 4.545, 16.317], [0.857, 7.922, 8.426], [8.873, 1.709, 9.982], [9.596, 5.685, 15.374], [2.514, 0.348, 12.597], [7.872, 6.982, 7.435], [10.147, 10.115, 5.333], [5.003, 0.852, 5.098], [5.881, 9.07, 11.712], [9.882, 8.153, 9.157], [0.218, 3.897, 7.353], [6.233, 2.704, 10.833], [1.901, 1.549, 11.661], [9.927, 5.966, 5.917], [1.153, 6.205, 7.916], [6.539, 6.544, 11.37], [7.592, 0.254, 5.107], [2.38, 9.224, 12.177], [3.555, 4.084, 7.861], [7.669, 2.74, 10.173], [4.278, 5.854, 12.55], [5.943, 3.935, 11.838], [0.919, 2.69, 11.045], [6.264, 4.364, 6.102], [5.315, 5.46, 11.459], [8.707, 0.09, 10.017], [10.476, 5.631, 13.93], [4.898, 4.13, 8.775], [9.91, 2.088, 11.188], [6.743, 2.852, 5.653], [3.355, 4.049, 6.236], [1.064, 4.073, 11.92], [0.94, 9.397, 7.486], [4.732, 4.597, 5.547], [8.635, 9.6, 5.635], [7.316, 8.408, 9.545], [4.65, 9.404, 22.087], [8.49, 9.39, 18.096], [0.471, 9.307, 18.183], [5.679, 5.986, 18.214], [9.767, 4.135, 18.446], [7.419, 0.658, 23.847], [2.121, 9.403, 21.881], [0.879, 2.405, 23.469], [7.418, 7.661, 23.858], [0.3, 0.701, 16.37], [7.418, 4.154, 23.853], [4.975, 4.159, 23.895], [4.452, 0.587, 18.459], [4.975, 7.653, 23.898], [4.654, 2.407, 22.082], [8.53, 7.679, 20.112], [8.544, 0.625, 20.127], [8.533, 4.118, 20.193], [3.269, 4.149, 20.168], [3.226, 9.29, 18.393], [6.124, 2.405, 23.476], [9.897, 9.404, 22.09], [4.532, 4.172, 18.502], [3.118, 6.01, 18.266], [7.133, 2.383, 19.692], [4.977, 0.657, 23.898], [7.37, 5.914, 21.898], [6.122, 9.404, 23.479], [3.872, 4.433, 16.56], [3.236, 7.594, 20.293], [9.838, 0.585, 18.36], [0.873, 5.905, 23.472], [1.824, 2.404, 19.813], [1.794, 9.344, 19.769], [0.716, 0.648, 19.885], [3.536, 7.655, 22.367], [6.118, 5.906, 23.479], [0.685, 4.136, 19.974], [2.099, 0.618, 14.099], [8.783, 7.657, 22.38], [3.046, 2.398, 18.205], [7.368, 9.406, 21.894], [7.156, 5.896, 19.768], [4.653, 5.907, 22.079], [10.231, 4.159, 23.9], [6.043, 4.152, 19.936], [2.172, 7.658, 23.845], [6.017, 0.631, 19.871], [9.899, 5.909, 22.086], [1.826, 5.902, 19.844], [7.18, 9.416, 19.693], [3.271, 0.697, 20.178], [3.539, 4.156, 22.364], [6.0, 7.683, 20.097], [1.883, 3.231, 15.601], [2.125, 2.408, 21.881], [5.616, 2.417, 18.142], [2.172, 4.152, 23.838], [4.538, 7.676, 18.738], [3.54, 0.655, 22.364], [8.786, 4.157, 22.379], [10.232, 0.657, 23.898], [9.901, 2.409, 22.086], [0.877, 9.403, 23.471], [0.687, 7.584, 19.957], [8.789, 0.656, 22.376], [2.172, 0.653, 23.835], [3.558, 0.685, 16.514], [9.793, 7.615, 18.333], [2.122, 5.912, 21.885], [10.23, 7.653, 23.902], [7.374, 2.411, 21.892], [8.539, 5.834, 18.286], [0.684, 5.842, 18.119], [9.7, 7.135, 16.204], [3.442, 3.494, 13.395], [1.94, 1.626, 16.488], [6.983, 7.502, 16.008], [2.05, 5.127, 16.604], [8.531, 2.403, 18.162], [0.599, 2.438, 18.082], [4.011, 7.98, 13.979], [5.691, 9.305, 18.121], [9.883, 2.676, 14.119], [6.354, 3.344, 15.496], [2.182, 6.459, 15.524], [0.411, 8.898, 14.574], [8.105, 5.219, 15.139]]}, "structure_after_r2SCAN": {"cell_angstrom": [10.5, 10.5, 29.0], "elements": "O O O O Si O O Si Si Si O O Si O O O O Si Si O O O O O Si Si O Si O O O O O Si Si Si O Si Si Si Si O O O O O O Si O O O O O O O O O O Si Si Si O O Si O O Si O O O Si O O O O O Hf O O Hf O O O O Hf O O O O O O O Hf O Hf O Hf O O Hf O O Hf Hf Hf Hf O Hf Hf O O Hf O O Hf O O O O O O Hf Hf O Hf O O O O O Hf Hf Hf O O Hf O Hf O O Hf O O O O O O Rb Nb Rb Nb O O Rb O Rb Rb O Rb O", "tags": "1011010000011000100100010110010101111111100011011001010111101110100100012111122221221221111122111222111211122112121221212111211212122222122112221111111111111111", "positions_angstrom": [[2.028, 7.966, 9.52], [8.428, 9.501, 7.244], [1.348, 2.483, 9.348], [9.796, 5.263, 10.763], [6.46, 1.243, 5.767], [8.59, 8.368, 11.608], [7.334, 5.438, 5.484], [0.918, 10.482, 6.282], [5.293, 10.36, 8.012], [8.407, 6.592, 5.943], [3.147, 2.494, 5.85], [1.355, 6.651, 11.862], [7.102, 8.01, 11.061], [2.041, 4.934, 5.821], [6.105, 4.55, 7.734], [6.341, 0.931, 7.36], [5.134, 10.407, 9.646], [0.314, 2.493, 8.094], [7.405, 8.448, 7.939], [0.417, 9.145, 11.257], [0.814, 1.424, 7.004], [8.409, 8.034, 5.112], [5.873, 8.886, 7.551], [4.775, 5.264, 9.94], [0.693, 5.272, 6.688], [5.377, -0.037, 11.257], [6.277, 1.272, 11.616], [3.574, 0.929, 5.896], [9.287, 2.164, 8.487], [5.208, 2.749, 9.588], [3.861, 0.274, 7.371], [4.199, 0.329, 12.311], [2.281, 0.068, 5.384], [9.527, 9.042, 10.425], [1.639, 8.039, 11.093], [0.37, 5.224, 11.862], [10.589, 3.534, 15.637], [0.896, 7.884, 8.357], [8.968, 1.649, 9.982], [9.669, 4.674, 14.836], [2.619, -0.033, 12.422], [7.872, 6.982, 7.435], [10.147, 10.115, 5.333], [5.003, 0.852, 5.098], [6.05, 9.065, 11.731], [9.958, 8.117, 9.137], [0.218, 3.897, 7.353], [6.301, 2.683, 10.806], [1.962, 1.234, 11.612], [9.927, 5.966, 5.917], [1.153, 6.205, 7.916], [6.706, 6.498, 11.26], [7.592, 0.254, 5.107], [2.77, 8.936, 11.828], [3.555, 4.084, 7.861], [7.761, 2.642, 10.24], [4.571, 5.893, 12.664], [6.064, 3.944, 11.772], [1.103, 2.455, 10.948], [6.264, 4.364, 6.102], [5.441, 5.469, 11.439], [8.914, 0.019, 10.066], [10.443, 5.1, 13.448], [4.898, 4.13, 8.775], [10.053, 2.015, 11.135], [6.743, 2.852, 5.653], [3.355, 4.049, 6.236], [1.407, 3.86, 11.685], [0.94, 9.397, 7.486], [4.732, 4.597, 5.547], [8.635, 9.6, 5.635], [7.341, 8.442, 9.528], [4.806, 8.172, 21.493], [8.638, 8.238, 17.553], [0.622, 8.073, 17.596], [5.829, 4.765, 17.647], [9.929, 2.937, 17.911], [7.575, -0.574, 23.253], [2.277, 8.171, 21.287], [1.035, 1.173, 22.875], [7.575, 6.428, 23.264], [0.403, -0.431, 15.896], [7.575, 2.921, 23.259], [5.132, 2.927, 23.301], [4.607, -0.632, 17.867], [5.131, 6.421, 23.304], [4.81, 1.175, 21.488], [8.656, 6.468, 19.532], [8.687, -0.581, 19.572], [8.693, 2.863, 19.613], [3.43, 2.925, 19.568], [3.37, 8.044, 17.758], [6.28, 1.173, 22.882], [10.053, 8.172, 21.496], [4.697, 2.928, 17.892], [3.26, 4.808, 17.69], [7.304, 1.152, 19.099], [5.133, -0.575, 23.304], [7.526, 4.681, 21.304], [6.278, 8.172, 22.885], [4.074, 3.264, 15.985], [3.39, 6.387, 19.702], [9.979, -0.638, 17.778], [1.03, 4.673, 22.878], [2.002, 1.237, 19.21], [1.955, 8.135, 19.16], [0.897, -0.524, 19.227], [3.692, 6.423, 21.773], [6.274, 4.674, 22.885], [0.832, 2.952, 19.446], [2.017, -0.149, 13.879], [8.939, 6.425, 21.786], [3.247, 1.182, 17.61], [7.525, 8.174, 21.3], [7.288, 4.667, 19.184], [4.809, 4.675, 21.485], [10.387, 2.927, 23.306], [6.203, 2.912, 19.339], [2.328, 6.426, 23.251], [6.159, -0.582, 19.29], [10.055, 4.676, 21.492], [1.968, 4.717, 19.27], [7.311, 8.211, 19.125], [3.426, -0.544, 19.57], [3.695, 2.924, 21.77], [6.143, 6.466, 19.535], [2.065, 2.158, 15.072], [2.282, 1.176, 21.287], [5.813, 1.179, 17.527], [2.328, 2.92, 23.244], [4.708, 6.452, 18.169], [3.697, -0.577, 21.77], [8.943, 2.925, 21.784], [10.388, -0.576, 23.304], [10.058, 1.177, 21.492], [1.033, 8.171, 22.877], [0.836, 6.388, 19.4], [8.945, -0.576, 21.782], [2.328, -0.579, 23.241], [3.698, -0.52, 15.929], [9.881, 6.441, 17.791], [2.279, 4.68, 21.291], [10.386, 6.421, 23.308], [7.53, 1.179, 21.298], [8.687, 4.592, 17.75], [0.809, 4.651, 17.562], [9.619, 6.048, 15.752], [3.649, 3.349, 13.117], [2.088, 0.504, 15.886], [6.629, 5.901, 15.0], [2.17, 3.974, 16.07], [8.727, 1.182, 17.573], [0.834, 1.404, 17.454], [3.541, 7.728, 14.329], [5.841, 8.09, 17.543], [9.886, 1.533, 13.893], [6.421, 1.937, 14.85], [2.34, 5.256, 14.936], [-0.026, 8.009, 14.118], [8.284, 3.958, 14.553]]}, "run_times": ["melt and quench of 2 cells with the learned potential PET-MAD, 64 runs (160 atoms): 2,134 to 6,205 s each on 4 vCPUs (AMD EPYC, Intel Xeon).", "r²SCAN relaxation, 126 runs (160 atoms): 122 to 906 s each on 16 vCPUs (AMD EPYC, Intel Xeon).", "HSE06 single point, 4 runs (160 atoms): 405 to 897 s each on 16 vCPUs (AMD EPYC, Intel Xeon)."]}